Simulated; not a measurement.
{"formula": "TaNb3Te8", "space_group": "P-6m2", "property": "plasma frequency and Fermi velocity", "method": {"name": "r²SCAN+rVV10", "program": "The DFT code and BoltzTraP2 26.3.1", "known_error": "In our tests on 28 metals, its plasma frequencies missed the measured ones by 13% in the median and were mostly too high, most of all in the magnets Fe and FeSn, at 1.7 and 2.6 times the measured."}, "notes": ["BoltzTraP2 interpolated the bands from 195 irreducible k-points. The sums over the Fermi surface are at 300 K, without spin–orbit coupling. The plasma frequency is Drude's, unscreened. All electrons are taken to have one mean free path λ, which isn't calculated. Correlations that make electrons heavier are left out.", "These are the figures of the magnetic order that is given, and can change much with that order.", "The remaining notes are on the crystal's structure and ground state.", "r²SCAN+rVV10 can give a metal moments that are too large, or that the real one lacks, and can choose the wrong order."], "caution": "The crystal's structure or ground state is in some doubt; see the notes after the results.", "values": {"plasma_frequency_eV": 1.67, "rms_fermi_velocity_1e5_m_per_s": 2.53, "resistivity_times_mean_free_path_1e-16_ohm_m2": 47.6, "lowest_plasma_frequency_eV": 0.38, "highest_plasma_frequency_eV": 2.03, "resistivity_times_mean_free_path_along_best_axis_1e-16_ohm_m2": 32.4, "resistivity_times_mean_free_path_along_worst_axis_1e-16_ohm_m2": 756, "spin_polarisation_of_current_percent": 0}, "structure": {"cell": {"a": 3.703, "c": 27.785}, "sites": [["Ta", "1a", 0, 0, 0], ["Nb", "1d", "1/3", "2/3", 0.5], ["Nb", "2h", "1/3", "2/3", 0.2514], ["Te", "2g", 0, 0, 0.4345], ["Te", "2h", "1/3", "2/3", 0.0652], ["Te", "2i", "2/3", "1/3", 0.1855], ["Te", "2i", "2/3", "1/3", 0.3165]], "relaxed_in": "r²SCAN+rVV10", "starting_structure": "a calculated one, made by putting other elements into a structure from the Materials Project or the Crystallography Open Database and relaxing it with the learned potential PET-OMat"}, "ground_state": {"method": "r²SCAN+rVV10", "program": "dft", "energy_above_hull_meV_per_atom": 11, "magnetic_order": "ferrimagnetic", "kind_of_order_is_decided_in_this_method": false}, "notes_on_the_results": {"notes": ["The plasma frequency is 2.03 eV in the ab plane and 0.38 along c, with a root mean square of 1.67.", "The resistivity times λ is 32.4 × 10⁻¹⁶ Ω m² in the ab plane and 756 along c, with a harmonic mean of 47.6.", "The mean plasma frequency is 1.18 eV for the majority spin and 1.18 eV for the minority spin, which add in squares. In these sums the two spins have 0.21 and 0.25 states per eV and atom, with root-mean-square velocities of 2.63 and 2.45 × 10⁵ m/s. With one relaxation time, the current's spin polarisation is 0%.", "The remaining notes are on the crystal's structure and ground state.", "The magnetic order is undecided, since the lowest states are too close to rank with confidence.", "A further run with spin–orbit coupling ended with markedly other moments than the ground state's, which may or may not be the coupling's doing."]}, "run_times": {"this_property": ["r²SCAN+rVV10 single point with band energies, 5 runs (12 atoms, 338 k-points, spin-polarised): from 35 s (bands at 42 k-points) to 2.2 min (bands at 320 k-points) on 16 vCPUs (AMD EPYC), summing to 6.7 min.", "BoltzTraP2, band interpolation and Boltzmann transport, 3 runs (12 atoms, 10 bands): from 3 s (42 irreducible k-points) to 4 s (195 irreducible k-points) on 4 vCPUs (AMD EPYC), summing to 10 s.", "Together these used 1.8 vCPU-hours."]}}